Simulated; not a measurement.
{"formula": "CeIr4B4", "space_group": "P4_2/n", "property": "Bader charges", "method": {"name": "r²SCAN, with Bader's analysis of the density", "program": "our DFT code", "known_error": "In our tests on over 100 crystals, our DFT code's and VASP's mean charges of an element differed by 0.01 e in the median, and by about 0.3 e at most, in perchlorates, where our DFT code's match a calculation with all the electrons."}, "notes": ["A Bader charge is not an oxidation state: in a salt it's usually smaller, and in an alloy it also counts how the atoms share the space.", "Our own script averages the atoms' charges, and gives any maximum of the density on a bond between two like atoms of a non-metal or metalloid to those atoms.", "The values leave out spin–orbit coupling.", "The remaining notes are on the crystal's structure and ground state.", "A real form can lie above another if it is made at high pressure or temperature. DFT can also misrank two forms, as r²SCAN puts rutile above anatase, and hcp Co above bcc.", "r²SCAN leaves the 4f electron of trivalent Ce at the Fermi level, which can make an insulator a metal. A partly filled 4f shell has several states in r²SCAN, and a calculation can end in one that is up to 0.1 eV per atom above the lowest.", "r²SCAN can give a metal moments that are too large, or that the real one lacks, and can choose the wrong order."], "caution": "Some of these results are doubtful; see the notes after them.", "values": {"mean_charges_e": null}, "structure": {"origin_choice": 2, "cell": {"a": 7.688, "c": 3.95}, "sites": [["Ce", "2a", 0.25, 0.25, 0.25], ["Ir", "8g", 0.089, 0.6414, 0.1416], ["B", "8g", 0.0291, 0.9081, 0.1427]], "relaxed_in": "r²SCAN", "starting_structure": "a calculated one from the Materials Project"}, "ground_state": {"method": "r²SCAN", "program": "our DFT code", "energy_above_hull_meV_per_atom": 9, "magnetic_order": "antiferromagnetic"}, "notes_on_the_results": {"notes": ["A run for this analysis departs from the ground state's: a moment differs by 1.67 μB. So one of the two isn't converged, or they are in different states. For that reason its figures, which follow, don't count as the crystal's values.", "Bader charges, in e, as each element's mean: Ce +1.70, Ir −0.58 and B +0.15.", "The atoms' regions have mean volumes, in Å³, of: Ce 18.7, Ir 17.4 and B 7.1.", "The remaining notes are on the crystal's structure and ground state.", "The crystal lies 9 meV per atom above another structure of this formula, one from our own calculations in space group P-1.", "In its magnetic order, a distortion strains the crystal by up to 0.3% and shifts atoms by up to 0.03 Å, which is averaged out in the structure that is given."]}, "run_times": {"this_property": ["Our DFT code, r²SCAN single point with Bader charges (36 atoms, 256 k-points, spin-polarised): 13 min on 32 vCPUs (AMD EPYC)."]}}